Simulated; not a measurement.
{"formula": "Cs2Pb3HgBr8", "space_group": "R3m", "property": "orbital make-up of the electronic states", "method": {"name": "r²SCAN+rVV10, with Löwdin's projections of the states", "program": "our DFT code", "known_error": "In our tests on 61 crystals, our DFT code and VASP agreed within 0.05 eV on a centre and 1 point on a share nine times in ten, but another choice of orbitals often changes a share by 10 to 60% of itself, and typically moves a centre by 0.1 eV, or by 0.3 for an early metal's d and 0.7 for a metal's p."}, "notes": ["Our DFT code projects the states on free atoms' orbitals, made orthogonal by Löwdin's method, and our own script averages over energy, so counts and shares are approximate.", "A shell's centre is the mean energy of the middle 80% of its filled states, over all its element's atoms, and its marks are the means around their 10% and 90% points. Its count includes its share of the bonds, so a formally empty shell has one too.", "Energies are from the valence-band top, and states are counted down to −17 eV. A shell may have gaps between its marks, so its centre is a mean and needn't be a level. Weight in a distant band can pull a mark far out, and the centre too.", "The shares of the highest filled and the lowest empty state are means over any states that are degenerate with them. Those within 0.3 eV can differ, since a flatter band nearby can outweigh that state.", "The empty d shell of Cs isn't projected on, so the other atoms' shares take in part of that weight.", "These states are calculated without spin–orbit coupling, which would split Br 4p, Cs 5p, Hg 5d and Pb 6p.", "The remaining notes are on the crystal's structure and ground state.", "Without spin–orbit coupling, the gap in r²SCAN+rVV10 of a halide of Tl or Pb is typically about 10% too narrow.", "With spin–orbit coupling a gap in r²SCAN+rVV10 is usually too narrow, so it needn't be nearer the real one than the gap without."], "caution": "Some of these results are doubtful; see the notes after them.", "structure": {"cell": {"a": 8.781, "c": 27.271}, "sites": [["Cs", "3a", 0, 0, 0], ["Cs", "3a", 0, 0, 0.3593], ["Pb", "9b", 0.1639, 0.8361, 0.8357], ["Hg", "3a", 0, 0, 0.646], ["Br", "3a", 0, 0, 0.2316], ["Br", "3a", 0, 0, 0.7729], ["Br", "9b", 0.1549, 0.8451, 0.1032], ["Br", "9b", 0.1744, 0.8256, 0.565]], "relaxed_in": "r²SCAN+rVV10", "starting_structure": "a calculated one from the Alexandria database"}, "values": {"filled_shells": {"Cs 5p": {"electrons_per_atom": 6.0, "centre_eV": -7.75, "lower_mark_eV": -7.9, "upper_mark_eV": -7.5}, "Pb 6s": {"electrons_per_atom": 2.0, "centre_eV": -6.72, "lower_mark_eV": -8.0, "upper_mark_eV": -0.8}, "Pb 6p": {"electrons_per_atom": 1.4, "centre_eV": null, "lower_mark_eV": null, "upper_mark_eV": -2.2}, "Hg 5d": {"electrons_per_atom": 10.0, "centre_eV": -4.19, "lower_mark_eV": -4.2, "upper_mark_eV": -4.1}, "Br 4p": {"electrons_per_atom": 5.5, "centre_eV": -1.91, "lower_mark_eV": -3.3, "upper_mark_eV": -0.9}}, "shares_within_0.3_eV_of_the_valence_band_top_percent": {"Br 4p": 34, "Pb 6s": 3, "Pb 6p": 3, "the rest": 59}, "shares_within_0.3_eV_of_the_conduction_band_bottom_percent": {"Pb 6p": 76, "Br 4p": 8, "the rest": 16}, "shares_of_the_highest_filled_state_percent": {"Br 4p": 34, "Pb 6p": 2, "Pb 6s": 2, "the rest": 62}, "shares_of_the_lowest_empty_state_percent": {"Pb 6p": 80, "Br 4p": 6, "the rest": 15}}, "ground_state": {"method": "r²SCAN+rVV10", "program": "our DFT code", "energy_above_hull_meV_per_atom": 131, "magnetic_order": "none"}, "notes_on_the_results": {"notes": ["Part of Pb 6p lies far down, among the s bands, which pull its lower mark down to −14.2 eV, and can pull its centre too, which comes out at −4.02 eV, so neither is given as a value.", "The highest energy at which Cs 5p holds most of the states is −7.54 eV, with no empty range between that and the next filled states.", "The rest of the states lies in shells that aren't named, such as most elements' outer s, or in no orbital, as between the atoms. At the valence-band top it is so large that the named shells are a poor description. Most metals' empty p shells aren't projected on, so their neighbours' counts and shares take in part of that weight."]}, "run_times": {"this_property": ["Our DFT code, r²SCAN+rVV10 single point with density of states (14 atoms, 4×4×4 k-mesh, 8×8×8 k-mesh for the density of states): 1.8 min on 16 vCPUs (Intel Xeon)."]}}